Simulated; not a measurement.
{"material": "Pm-3m LaMg(110) on Pm-3n Mo₃Ge(110)", "family": "joints between two conductors", "design": {"substrate": "Mo3Ge", "film": "LaMg", "fit": 1}, "method": "One abrupt interface between two stoichiometric slabs in vacuum, at 0 K, with the film strained to the substrate. Indices are on the axes of each space group's standard setting. Each crystal was relaxed beforehand in r²SCAN+rVV10 in VASP. The learned potential PET-MAD ranked its faces and endings, and with D3 chose the arrangement, and but for magnetic metals and some other magnets set the film's thinning and inner displacements and each slab's far face, which DFT holds as they are. r²SCAN+rVV10 in our DFT code (PAW, 480 eV, dipole correction) relaxed up to 6 Å on each side of the interface, and the same atoms of each slab alone, for up to three pairs of endings. The values are those of the pair with the highest work of separation less the cost of its two cuts, which is the potential's less what the bare slabs gain in DFT.", "check_against_measurements": {"summary": "The works were compared with published values for 30 pairs. The 6 pairs of solid elements, whose values rest on estimated surface energies, were 0.27 J/m² off (root mean square), but the 24 of a metal on a carbide, nitride or boride, mostly measured as liquid drops and then raised by 28% (the median by which the solid metals' calculated surface energies exceed their liquids' measured surface tensions), were 1.3 J/m² too high on average, and their differences hardly beat predicting none (1.15 against 1.26 J/m²). The work functions of 41 faces, nearly all of elements, were 0.31 eV off, and 0.11 eV too low on average. Works between other compounds, and the distance, are unchecked. About a fifth of the library was added after this comparison: most of its magnets, ordered alloys and semimetals, every crystal of over 24 atoms, and those with Pr, Nd or a noble gas.", "properties": {"work of separation": {"bar": "missed, with an error in a change of 1.18 J/m², against a bar of 0.45 and 1.44 for predicting no change", "least_change_taken_as_resolved": "1.45 J/m²"}, "contact potential": {"bar": "missed, with an error in a change of 0.41 eV, against a bar of 0.30 and 0.82 for predicting no change", "least_change_taken_as_resolved": "0.45 eV"}}}, "warnings": ["Nothing tests how far the two crystals would react in time, or whether this interface could be grown. Other faces, endings or oxygen contents can give very different values."], "substrate": {"formula": "Mo3Ge", "space_group": "Pm-3n", "lattice_lengths_A": [4.932, 4.932, 4.932], "face": "(110)", "cells_in_the_ending": 1, "outer_planes_before_relaxing": "Mo₂, Mo₂ at 0.9 Å, Mo₂ at 1.7 Å, Ge₂ at 2.6 Å", "on_the_relaxed_bare_face": "each element's outermost atom lies at a depth of 0.0 Å for Mo and 2.6 Å for Ge", "bare_work_function_eV": 3.98}, "film": {"formula": "LaMg", "space_group": "Pm-3m", "lattice_lengths_A": [3.963, 3.963, 3.963], "face": "(110)", "cells_in_the_ending": 1, "outer_planes_before_relaxing": "LaMg, LaMg at 2.8 Å", "on_the_relaxed_bare_face": "each element's outermost atom lies at a depth of 0.0 Å for Mg and 0.1 Å for La", "note": "The lattice lengths are the unstrained crystal's, and the bare levels the strained film's.", "bare_work_function_eV": 3.35}, "fit": "3 cells of LaMg(110) on 2 of Mo₃Ge(110), with [1-11] along [1-10], in 68.8 Å² and 94 atoms; the film is strained by +1.6% and +1.6% in the plane and −0.8% along its normal", "values": {"work_of_separation_J_per_m2": 3.01, "shortest_distance_across_A": 2.55, "contact_potential_eV": -0.63}, "standard_errors": {}, "definitions": {"work_of_separation_J_per_m2": "The energy to part the interface into two relaxed slabs, with the film still strained.", "shortest_distance_across_A": "The shortest distance between an atom of the substrate and one of the film.", "contact_potential_eV": "The film's work function less the substrate's, on the bare faces that join."}, "search": ["the learned potential PET-MAD, with D3's dispersion, relaxed 30 placings of 3 pairs of endings, and has a work of separation of 3.27 J/m² for this one", "Mo₃Ge ends, before relaxing and in one cell of its face, in Mo₂, Mo₂ at 0.9 Å, Mo₂ at 1.7 Å, Ge₂ at 2.6 Å", "LaMg ends, before relaxing and in one cell of its face, in LaMg, LaMg at 2.8 Å"], "other_endings": ["in the same DFT with Mo₃Ge ending in Ge, Mo₂ at 0.9 Å, Mo₂ at 1.7 Å, Mo₂ at 2.6 Å (the cut goes through a plane of Ge₂, and leaves it partly filled, with Ge), which ranks 0.40 J/m² behind: contact potential −1.25 eV and work of separation 2.61 J/m², with a bare work function of 4.60 eV for Mo₃Ge and Mg–Ge nearest across (its joined cell's furthest atom, of Mg, moved 1.19 Å)", "in the same DFT with Mo₃Ge ending in Ge₂, Mo₂ at 0.9 Å, Mo₂ at 1.7 Å, Mo₂ at 2.6 Å, which ranks 0.47 J/m² behind: contact potential −1.29 eV and work of separation 2.57 J/m², with a bare work function of 4.64 eV for Mo₃Ge and Mg–Ge nearest across (its joined cell's furthest atom, of Mg, moved 1.20 Å)"], "bonding": "shortest distance across 2.55 Å (La–Mo, the film's atom first); contacts within 1.17 times their covalent radii and 0.7 Å of both atoms' shortest: La–Mo 10.2 per nm² at 2.55–3.42 Å, Mg–Mo 16.0 per nm² at 2.74–3.33 Å", "structure": {"cell_A": [[0.0, 6.975, 0.0], [-9.864, 0.0, 0.0], [0.0, 0.0, 40.32]], "symbols": "Ge Ge Mo Mo Mo Mo Mo Mo Ge Ge Mo Mo Mo Mo Mo Mo Ge Ge Mo Mo Mo Mo Mo Mo Ge Ge Mo Mo Mo Mo Mo Mo Ge Ge Mo Mo Mo Mo Mo Mo Ge Ge Mo Mo Mo Mo Mo Mo Ge Ge Mo Mo Mo Mo Mo Mo Ge Ge Mo Mo Mo Mo Mo Mo La Mg La Mg La Mg La Mg La Mg La Mg La Mg La Mg La Mg La Mg La Mg La Mg La Mg La Mg La Mg", "substrate_atoms": 64, "positions_from_the_learned_potential_A": [[-4.93, 6.94, 7.31], [-2.46, 3.52, 7.31], [-2.46, 6.22, 8.07], [-4.93, 4.24, 8.06], [-3.7, 1.75, 8.98], [-1.23, 1.74, 8.98], [-2.46, 4.42, 9.8], [-4.93, 6.04, 9.79], [-4.93, 3.49, 10.67], [-2.46, 0.0, 10.67], [-2.46, 2.61, 11.53], [-4.93, 0.88, 11.52], [-3.7, 5.23, 12.4], [-1.23, 5.23, 12.4], [-2.47, 0.87, 13.27], [-4.93, 2.62, 13.27], [-4.93, 0.0, 14.14], [-2.47, 3.49, 14.14], [-2.47, 6.08, 15.01], [-4.93, 4.38, 15.0], [-3.7, 1.73, 15.87], [-1.23, 1.74, 15.87], [-2.47, 4.34, 16.76], [-4.93, 6.12, 16.73], [-4.93, 3.48, 17.54], [-2.46, 0.01, 17.57], [-2.46, 2.57, 18.55], [-4.92, 0.88, 18.54], [-3.72, 5.21, 19.27], [-1.23, 5.19, 19.22], [-2.38, 0.63, 20.14], [-4.85, 2.77, 20.08], [-9.86, 6.94, 7.31], [-7.4, 3.52, 7.31], [-7.39, 6.22, 8.07], [-9.86, 4.24, 8.06], [-8.63, 1.75, 8.98], [-6.16, 1.74, 8.98], [-7.4, 4.42, 9.8], [-9.86, 6.04, 9.79], [-9.86, 3.49, 10.67], [-7.39, 0.0, 10.67], [-7.39, 2.61, 11.53], [-9.86, 0.88, 11.52], [-8.63, 5.23, 12.4], [-6.16, 5.23, 12.4], [-7.4, 0.87, 13.27], [0.0, 2.62, 13.27], [0.0, 0.0, 14.14], [-7.4, 3.49, 14.14], [-7.39, 6.09, 15.01], [-0.0, 4.38, 15.0], [-8.63, 1.75, 15.87], [-6.16, 1.75, 15.87], [-7.41, 4.35, 16.74], [-0.01, 6.13, 16.73], [-0.01, 3.44, 17.54], [-7.4, 0.08, 17.57], [-7.35, 2.61, 18.61], [-9.84, 0.9, 18.59], [-8.62, 5.22, 19.14], [-6.15, 5.32, 19.18], [-7.52, 0.79, 20.21], [-9.76, 2.82, 20.1], [-2.55, 1.27, 32.99], [-2.55, 4.76, 33.01], [-0.91, 3.6, 30.32], [-4.19, 2.44, 30.34], [-2.55, 1.27, 27.55], [-2.55, 4.76, 27.55], [-1.02, 3.81, 24.84], [-4.32, 2.52, 24.83], [-2.46, 2.34, 22.09], [-2.59, 5.52, 22.01], [-5.84, 3.6, 32.99], [-5.84, 0.11, 33.01], [-4.19, 5.93, 30.32], [-7.48, 4.76, 30.34], [-5.84, 3.6, 27.55], [-5.84, 0.11, 27.55], [-4.26, 6.0, 24.86], [-7.55, 4.24, 24.86], [-6.24, 3.92, 21.89], [-5.06, 0.19, 21.51], [-9.13, 5.92, 32.99], [-9.13, 2.44, 33.01], [-7.48, 1.28, 30.32], [-0.9, 0.12, 30.34], [-9.13, 5.92, 27.55], [-9.13, 2.44, 27.55], [-7.11, 0.61, 24.53], [-0.87, 0.34, 24.69], [-9.28, 6.09, 21.82], [-8.97, 2.32, 22.68]], "relaxed_positions_A": [[-4.93, 6.94, 7.31], [-2.46, 3.52, 7.31], [-2.46, 6.22, 8.07], [-4.93, 4.24, 8.06], [-3.7, 1.75, 8.98], [-1.23, 1.74, 8.98], [-2.46, 4.42, 9.8], [-4.93, 6.04, 9.79], [-4.93, 3.49, 10.67], [-2.46, 0.0, 10.67], [-2.46, 2.61, 11.53], [-4.93, 0.88, 11.52], [-3.7, 5.23, 12.4], [-1.23, 5.23, 12.4], [-2.47, 0.87, 13.27], [-4.93, 2.62, 13.27], [-4.93, 0.0, 14.14], [-2.47, 3.49, 14.14], [-2.47, 6.09, 15.02], [-4.93, 4.37, 15.0], [-3.69, 1.74, 15.87], [-1.23, 1.74, 15.87], [-2.47, 4.32, 16.78], [-4.92, 6.12, 16.75], [-4.93, 3.47, 17.55], [-2.47, 0.02, 17.59], [-2.47, 2.58, 18.63], [-4.93, 0.85, 18.57], [-3.71, 5.2, 19.28], [-1.21, 5.18, 19.25], [-2.34, 0.59, 20.23], [-4.85, 2.74, 20.09], [-9.86, 6.94, 7.31], [-7.4, 3.52, 7.31], [-7.39, 6.22, 8.07], [-9.86, 4.24, 8.06], [-8.63, 1.75, 8.98], [-6.16, 1.74, 8.98], [-7.4, 4.42, 9.8], [-9.86, 6.04, 9.79], [-9.86, 3.49, 10.67], [-7.39, 0.0, 10.67], [-7.39, 2.61, 11.53], [-9.86, 0.88, 11.52], [-8.63, 5.23, 12.4], [-6.16, 5.23, 12.4], [-7.4, 0.87, 13.27], [0.0, 2.62, 13.27], [0.0, 0.0, 14.14], [-7.4, 3.49, 14.14], [-7.4, 6.09, 15.01], [0.0, 4.38, 15.01], [-8.63, 1.75, 15.88], [-6.16, 1.74, 15.87], [-7.4, 4.34, 16.76], [-0.02, 6.14, 16.75], [-0.02, 3.45, 17.56], [-7.41, 0.05, 17.58], [-7.39, 2.6, 18.63], [-9.87, 0.89, 18.61], [-8.61, 5.21, 19.18], [-6.15, 5.27, 19.2], [-7.54, 0.83, 20.22], [-9.75, 2.78, 20.14], [-2.56, 1.32, 33.23], [-2.56, 4.81, 33.25], [-0.91, 3.65, 30.56], [-4.2, 2.49, 30.59], [-2.56, 1.32, 27.8], [-2.56, 4.81, 27.8], [-0.99, 3.8, 25.04], [-4.28, 2.56, 25.04], [-2.53, 2.26, 22.18], [-2.59, 5.47, 22.1], [-5.85, 3.65, 33.23], [-5.85, 0.16, 33.25], [-4.2, 5.97, 30.56], [-7.49, 4.81, 30.59], [-5.85, 3.64, 27.8], [-5.85, 0.16, 27.8], [-4.23, 6.03, 25.03], [-7.53, 4.41, 24.99], [-6.26, 3.72, 21.97], [-5.08, 0.12, 21.51], [-9.14, 5.97, 33.23], [-9.13, 2.49, 33.25], [-7.49, 1.32, 30.56], [-0.91, 0.16, 30.59], [-9.14, 5.97, 27.8], [-9.14, 2.48, 27.8], [-7.25, 0.9, 24.89], [-0.94, 0.34, 24.84], [-9.23, 6.13, 21.96], [-9.08, 2.33, 22.76]], "largest_force_eV_per_A": 0.064}, "run_times": ["structure search with the learned potential PET-MAD and D3 (94 atoms): 278 s on 16 vCPUs (AMD EPYC).", "r²SCAN+rVV10 relaxation of a slab in our DFT code, 6 runs (64 to 94 atoms): 67 to 313 s each on 16 vCPUs (AMD EPYC, Intel Xeon).", "r²SCAN+rVV10 single point of a slab in our DFT code, 6 runs (64 to 94 atoms): 56 to 377 s each on 16 vCPUs (AMD EPYC).", "r²SCAN+rVV10 relaxation of a slab in our DFT code (30 atoms): 85 s on 16 vCPUs (AMD EPYC).", "r²SCAN+rVV10 single point of a slab in our DFT code (30 atoms): 91 s on 16 vCPUs (AMD EPYC)."]}